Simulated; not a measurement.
{"formula": "NbVFe", "space_group": "Amm2", "property": "Bader charges", "method": {"name": "r²SCAN, with Bader's analysis of the density", "program": "our DFT code", "known_error": "In our tests on over 100 crystals, our DFT code's and VASP's mean charges of an element differed by 0.01 e in the median, and by about 0.3 e at most, in perchlorates, where our DFT code's match a calculation with all the electrons."}, "notes": ["Sites are numbered by element in the order of the structure's list, and are given only where an element's atoms differ by 0.05 e or more.", "A Bader charge is not an oxidation state: in a salt it's usually smaller, and in an alloy it also counts how the atoms share the space.", "Our own script averages the atoms' charges, and gives any maximum of the density on a bond between two like atoms of a non-metal or metalloid to those atoms.", "Electrons between the atoms, as in an electride, count as an atom's unless the density has a maximum there.", "The remaining notes are on the crystal's structure and ground state.", "r²SCAN puts the magnetic metals Cr, Fe and Co too low in energy beside many of their compounds, so one that has been made can seem unstable, most of all where that element is among its competing phases.", "r²SCAN can give a metal moments that are too large, or that the real one lacks, and can choose the wrong order."], "structure": {"cell": {"a": 8.091, "b": 4.969, "c": 8.565}, "sites": [["Nb", "4c", 0.1924, 0, 0], ["Nb", "4c", 0.3112, 0, 0.3326], ["V", "2a", 0, 0, 0.4945], ["V", "2b", 0.5, 0, 0.8274], ["V", "4d", 0, 0.2486, 0.2482], ["Fe", "4c", 0.253, 0, 0.6615], ["Fe", "4e", 0.5, 0.2455, 0.0753]], "relaxed_in": "r²SCAN", "starting_structure": "a guess, made by putting other elements into another crystal's structure, and relaxing or resizing it with learned potentials"}, "values": {"mean_charges_e": {"Nb": 0.6, "V": 0.19, "Fe": -0.79}, "charges_of_unlike_sites_e": {"V1": 0.08, "V2": 0.48, "V3": 0.1, "Fe1": -0.93, "Fe2": -0.65}, "mean_basin_volumes_Å3": {"Nb": 16.1, "V": 12.4, "Fe": 14.6}}, "ground_state": {"method": "r²SCAN", "program": "our DFT code", "energy_above_hull_meV_per_atom": 6, "magnetic_order": "antiferromagnetic"}, "run_times": {"this_property": ["Our DFT code, r²SCAN single point with Bader charges (24 atoms, 240 k-points, spin-polarised): 4.5 min on 16 vCPUs (Intel Xeon)."]}}